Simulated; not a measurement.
{"formula": "C12H9BrN2", "space_group": "P-1", "property": "band gap", "method": {"name": "HSE06, without phonons or spin–orbit coupling, but for the values that name the coupling", "program": "dft", "known_error": ""}, "notes": ["HSE06's band edges were sought on its k-mesh, at points where the ground state's bands lie at or near their edges, and where its own levels pointed to a narrower gap. So a place that symmetry doesn't fix is usually taken from those bands, and is only rough.", "Coordinates of k are in the reciprocal axes of the conventional cell."], "structure": {"cell": {"a": 4.953, "b": 9.426, "c": 11.452, "alpha": 76.83, "beta": 78.45, "gamma": 78.11}, "sites": [["C", "2i", 0.0491, 0.2579, 0.3491], ["C", "2i", 0.0665, 0.7861, 0.064], ["C", "2i", 0.0886, 0.2885, 0.128], ["C", "2i", 0.1002, 0.8114, 0.851], ["C", "2i", 0.1253, 0.3093, 0.9232], ["C", "2i", 0.1174, 0.2899, 0.4527], ["C", "2i", 0.1318, 0.8444, 0.6383], ["C", "2i", 0.1599, 0.3283, 0.2308], ["C", "2i", 0.1822, 0.8477, 0.949], ["C", "2i", 0.2849, 0.3943, 0.4384], ["C", "2i", 0.3304, 0.4343, 0.2188], ["C", "2i", 0.3865, 0.468, 0.3218], ["H", "2i", 0.0336, 0.2337, 0.5423], ["H", "2i", 0.121, 0.8102, 0.1438], ["H", "2i", 0.2212, 0.3559, 0.8327], ["H", "2i", 0.2232, 0.8991, 0.5493], ["H", "2i", 0.3302, 0.9232, 0.9321], ["H", "2i", 0.3337, 0.9521, 0.7207], ["H", "2i", 0.3374, 0.4191, 0.518], ["H", "2i", 0.4143, 0.4889, 0.1287], ["H", "2i", 0.508, 0.5544, 0.3131], ["N", "2i", 0.2006, 0.3473, 0.0146], ["N", "2i", 0.2035, 0.8725, 0.7336], ["Br", "2i", 0.4264, 0.8787, 0.3049]], "relaxed_in": "r²SCAN+rVV10", "starting_structure": "a measured one from the Crystallography Open Database"}, "values": {"band_gap_eV": 2.95, "gap_type": "indirect, but nearly direct", "valence_top_at": "zone-boundary point k = (0.5, 0.5, 0)", "conduction_bottom_at": "near k = (0.53, 0.19, 0.25)", "least_direct_gap_eV": 2.97, "least_direct_gap_at": "zone-boundary point k = (0.5, 0.5, 0)", "band_gap_with_spin_orbit_eV": 2.9}, "ground_state": {"method": "r²SCAN+rVV10", "program": "dft", "energy_above_hull_meV_per_atom": 202, "band_gap_eV": 2.27, "magnetic_order": "none"}, "notes_on_the_results": {"notes": ["At their nearest, the two edges' k-points lie 0.28 Å⁻¹ apart.", "The gap with spin–orbit coupling is HSE06's, less the 0.05 eV that the coupling takes from the gap in r²SCAN on this structure.", "The remaining notes are on the crystal's structure and ground state.", "Its volume ends 6% smaller than in the measured structure from which it began. The calculation leaves out thermal and zero-point expansion."]}, "run_times": {"this_property": ["HSE06 single point with band energies (48 atoms, 20 k-points, bands at 7 k-points): 46 s on 32 vCPUs (Intel Xeon).", "r²SCAN single point, 2 runs (48 atoms): 6 s (20 k-points) and 17 s (96 k-points) on 16 vCPUs (Intel Xeon).", "r²SCAN single point with band energies, 3 runs (48 atoms, 20 k-points): from 15 s (bands at 30 k-points) to 35 s (bands at 108 k-points) on 16 vCPUs (Intel Xeon), summing to 70 s.", "r²SCAN+SOC single point with band energies (48 atoms, 20 k-points, with a search for the band edges over many further k-points): 40 s on 16 vCPUs (Intel Xeon).", "Together these used 60 vCPU-minutes.", "Of these, the runs added for a study of the band edges with spin–orbit coupling (methods run: r²SCAN, r²SCAN+SOC) used 35 vCPU-minutes.", "A calculation may also rest on runs that weren't added for it."]}}